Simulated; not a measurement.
{"formula": "Sr5Mg4Al", "space_group": "P4/mmm", "property": "plasma frequency and Fermi velocity", "method": {"name": "r²SCAN", "program": "The DFT code and BoltzTraP2 26.3.1", "known_error": "In our tests on 28 metals, its plasma frequencies missed the measured ones by 13% in the median and were mostly too high, most of all in the magnets Fe and FeSn, at 1.7 and 2.6 times the measured."}, "notes": ["BoltzTraP2 interpolated the bands from 2760 irreducible k-points. The sums over the Fermi surface are at 300 K, without spin–orbit coupling. The plasma frequency is Drude's, unscreened. All electrons are taken to have one mean free path λ, which isn't calculated. Correlations that make electrons heavier are left out."], "structure": {"cell": {"a": 4.1, "c": 21.16}, "sites": [["Sr", "1a", 0, 0, 0], ["Sr", "2g", 0, 0, 0.2056], ["Sr", "2g", 0, 0, 0.4105], ["Mg", "2h", 0.5, 0.5, 0.1023], ["Mg", "2h", 0.5, 0.5, 0.3082], ["Al", "1d", 0.5, 0.5, 0.5]], "relaxed_in": "r²SCAN", "starting_structure": "a calculated one from the Alexandria database"}, "values": {"plasma_frequency_eV": 3.99, "rms_fermi_velocity_1e5_m_per_s": 5.19, "resistivity_times_mean_free_path_1e-16_ohm_m2": 17.7, "lowest_plasma_frequency_eV": 3.62, "highest_plasma_frequency_eV": 4.16, "resistivity_times_mean_free_path_along_best_axis_1e-16_ohm_m2": 16.0, "resistivity_times_mean_free_path_along_worst_axis_1e-16_ohm_m2": 22.4}, "ground_state": {"method": "r²SCAN", "program": "dft", "energy_above_hull_meV_per_atom": 58, "magnetic_order": "none"}, "notes_on_the_results": {"notes": ["The plasma frequency is 4.16 eV in the ab plane and 3.62 along c, with a root mean square of 3.99. On their own k-mesh, these sums have 0.80 states per eV and atom at the Fermi level.", "The resistivity times λ is 16.0 × 10⁻¹⁶ Ω m² in the ab plane and 22.4 along c, with a harmonic mean of 17.7."]}, "run_times": {"this_property": ["r²SCAN single point with band energies (10 atoms, 128 k-points, bands at 40 k-points): 20 s on 4 vCPUs (AMD EPYC).", "r²SCAN single point with band energies, 11 runs (10 atoms, 128 k-points): from 10 s (bands at 77 k-points) to 36 s (bands at 320 k-points) on 16 vCPUs, summing to 3.8 min.", "BoltzTraP2, band interpolation and Boltzmann transport, 6 runs (10 atoms, 10 bands): from 6 s (40 irreducible k-points) to 63 s (2,760 irreducible k-points) on 4 vCPUs (AMD EPYC), summing to 1.7 min.", "Together these used 70 vCPU-minutes."]}}